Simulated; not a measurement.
{"formula": "Sc6GeAs2Te3", "space_group": "C2/m", "property": "electric field gradients and quadrupole couplings", "method": {"name": "r²SCAN", "program": "dft", "known_error": "In our tests on 74 crystals, 83 quadrupole couplings of various elements lay typically 10% from the measured ones, and within 25% four times in five, though small ones can be far off."}, "notes": ["The gradients are for atoms at rest. Vzz is the tensor's principal value of largest size. A coupling is the size of eQVzz/h, for the isotope's tabulated quadrupole moment Q (Stone, IAEA, INDC(NDS)-0833, 2021). A site's number counts its element's sites in the structure's order.", "Spin–orbit coupling is left out, which can move the gradients at and beside Te. In our tests it moved some heavy elements' by next to nothing, and Bi's in Bi₂Se₃ by over half."], "caution": "Some of these results are doubtful; see the notes after them.", "values": {"sites": {"Sc1": {"Vzz_1e21_V_per_m2": -0.95, "asymmetry": 0.21, "isotope": "45Sc", "quadrupole_coupling_size_MHz": 5.03, "highest_NQR_line_MHz": 1.07}, "Sc2": {"Vzz_1e21_V_per_m2": 0.17, "asymmetry": 0.1, "isotope": "45Sc", "quadrupole_coupling_size_MHz": 0.918, "highest_NQR_line_MHz": 0.197}, "Sc3": {"Vzz_1e21_V_per_m2": 0.91, "asymmetry": 0.34, "isotope": "45Sc", "quadrupole_coupling_size_MHz": 4.86, "highest_NQR_line_MHz": 1.03}, "Ge": {"Vzz_1e21_V_per_m2": 0.69, "asymmetry": 0.31, "isotope": "73Ge", "quadrupole_coupling_size_MHz": 3.25, "highest_NQR_line_MHz": 0.537}, "As": {"Vzz_1e21_V_per_m2": 0.24, "asymmetry": 0.19, "Vzz_axis": "at 57° to its shortest bond (to Sc)", "isotope": "75As", "quadrupole_coupling_size_MHz": 1.81, "highest_NQR_line_MHz": 0.91}, "Te1": {"Vzz_1e21_V_per_m2": 3.38, "asymmetry": 0.18}, "Te2": {"Vzz_1e21_V_per_m2": 3.41, "asymmetry": 0.08}}}, "structure": {"cell": {"a": 17.637, "b": 3.993, "c": 8.114, "beta": 104.54}, "sites": [["Sc", "4i", 0.1576, 0, 0.1008], ["Sc", "4i", 0.1743, 0, 0.5646], ["Sc", "4i", 0.4936, 0, 0.7707], ["Ge", "2a", 0, 0, 0], ["As", "4i", 0.3332, 0, 0.666], ["Te", "2c", 0, 0, 0.5], ["Te", "4i", 0.3323, 0, 0.167]], "relaxed_in": "r²SCAN", "starting_structure": "a calculated one from the Alexandria database"}, "ground_state": {"method": "r²SCAN", "program": "dft", "energy_above_hull_meV_per_atom": 22, "magnetic_order": "none"}, "notes_on_the_results": {"notes": ["At As, a coarser mesh of k-points changes the gradient by 19%.", "By Löwdin's projections, As's p orbital along the axis of Vzz holds 1.41 electrons, and the two across it 1.39 each on average. These counts move charge from anions to cations, so they compare only between sites with like neighbours, and to about 0.03 electron. In our tests an imbalance of under 0.2 electron followed the gradient poorly.", "At Sc1, Sc2, Sc3, Ge, Te1 and Te2, a coarser mesh of k-points may change the gradient by up to a quarter, or by 0.04 × 10²¹ V/m² where it is small."]}, "run_times": {"this_property": ["r²SCAN single point with electric field gradients, 2 runs (12 atoms): 18 s (405 k-points) and 27 s (756 k-points) on 16 vCPUs (AMD EPYC).", "r²SCAN single point (12 atoms, 405 k-points): 26 s on 16 vCPUs (AMD EPYC).", "Together these used 19 vCPU-minutes."]}}